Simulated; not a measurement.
{"formula": "TlMnGeCl6", "space_group": "P312", "property": "Bader charges", "method": {"name": "r²SCAN+U+rVV10 (U = 1.7 eV on Mn), with Bader's analysis of the density", "program": "our DFT code", "known_error": "In our tests on over 100 crystals, our DFT code's and VASP's mean charges of an element differed by 0.01 e in the median, and by about 0.3 e at most, in perchlorates, where our DFT code's match a calculation with all the electrons."}, "notes": ["A Bader charge is not an oxidation state: in a salt it's usually smaller, and in an alloy it also counts how the atoms share the space.", "Our own script averages the atoms' charges, and gives any maximum of the density on a bond between two like atoms of a non-metal or metalloid to those atoms.", "The values leave out spin–orbit coupling.", "The remaining notes are on the crystal's structure and ground state.", "In our tests on five chlorides and bromides, the gap in r²SCAN with a U was up to 1.5 eV too narrow.", "r²SCAN+U+rVV10 can choose the wrong magnetic order, or give one to a crystal that really has none."], "values": {"mean_charges_e": {"Tl": 0.8, "Mn": 1.46, "Ge": 1.48, "Cl": -0.62}, "mean_basin_volumes_Å3": {"Tl": 32.6, "Mn": 11.2, "Ge": 12.2, "Cl": 31.1}}, "structure": {"cell": {"a": 6.479, "c": 6.887}, "sites": [["Tl", "1a", 0, 0, 0], ["Mn", "1d", "1/3", "2/3", 0.5], ["Ge", "1f", "2/3", "1/3", 0.5], ["Cl", "6l", 0.3739, 0.0072, 0.293]], "relaxed_in": "r²SCAN+U+rVV10 (U = 1.7 eV on Mn)", "starting_structure": "a calculated one from the Alexandria database"}, "ground_state": {"method": "r²SCAN+U+rVV10", "program": "our DFT code", "energy_above_hull_meV_per_atom": 123, "magnetic_order": "ferromagnetic"}, "notes_on_the_results": {"notes": ["The basins leave out 3% of the cell, where the density is under 0.001 electrons per bohr³.", "The remaining notes are on the crystal's structure and ground state.", "The crystal's relaxation began in space group C2 with 9 atoms in the primitive cell, and ended within 0.03 Å of the higher symmetry of space group P312."]}, "run_times": {"this_property": ["Our DFT code, r²SCAN+U+rVV10 single point with Bader charges (9 atoms, 144 k-points, spin-polarised): 60 s on 16 vCPUs (Intel Xeon)."]}}